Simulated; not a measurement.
{"formula": "Sr2Pt4Al3Sn", "space_group": "P-4m2", "property": "surface energy and work function", "of": {"face": "(0 0 1)", "terminations": ["Al, with 2 Pt at 1.18 Å beneath it as cut", "Sr, with Pt at 1.24 Å beneath it as cut"]}, "method": {"name": "r²SCAN on a slab", "program": "dft", "known_error": "In our r²SCAN tests, work functions were 0.2 eV too low on average and up to 0.7 (37 faces of 16 crystals), and five elements' mean surface energies within 21% of measurement; compounds' are untested."}, "notes": ["The surface stress is rough: in our test on one face of a metal, it went from 0.8 to 1.9 N/m with the mesh and the thickness.", "The cut breaks 24.8 Sr–Al (3.42 to 3.61 Å), 19.8 Sr–Pt (3.31 Å) and 5.0 Pt–Al (2.50 Å) bonds per nm², for the two new faces together.", "The slab's two sides differ, so its energy and stress are their means, and any pair of numbers is in the order of the terminations.", "The slab is bare and stoichiometric. A learned potential (PET-OMat) chose its cut and starting positions, from which r²SCAN relaxed it, with its middle held. A reconstruction may have been missed, and no other thickness was tried.", "The values leave out spin–orbit coupling."], "values": {"mean_surface_energy_J_per_m2": 1.12, "work_function_eV": [4.34, 2.02], "mean_tensile_surface_stress_averaged_over_directions_N_per_m": 0.3, "outer_atoms_move_out_from_slab_middle_A": [{"Al": -0.41}, {"Sr": -0.1}]}, "structure": {"cell": {"a": 4.491, "c": 10.173}, "sites": [["Sr", "2g", 0, 0.5, 0.2396], ["Pt", "1a", 0, 0, 0], ["Pt", "1b", 0.5, 0.5, 0], ["Pt", "2g", 0, 0.5, 0.6384], ["Al", "1c", 0.5, 0.5, 0.5], ["Al", "2g", 0, 0.5, 0.8843], ["Sn", "1d", 0, 0, 0.5]], "relaxed_in": "r²SCAN", "starting_structure": "a calculated one from the Alexandria database", "slab": {"atoms": 40, "thickness_A": 20.3, "surface_cell": {"a": 4.49, "b": 8.98, "gamma": 90.0}}}, "ground_state": {"method": "r²SCAN", "program": "dft", "energy_above_hull_meV_per_atom": 41, "magnetic_order": "none"}, "notes_on_the_results": {"notes": ["Relaxing doubles the face's cell.", "Another cut of this face gives 1.23 J/m², as the mean of its two sides."]}, "run_times": {"this_property": ["The learned potential PET-OMat, first guess at the structure, which DFT may not use (10 atoms): 10 s on 4 vCPUs (AMD EPYC).", "The learned potential PET-OMat, screening and relaxations of candidate slabs, 3 runs (at most 112 atoms): from 32 s (1 face) to 4.5 min (13 faces) on 16 vCPUs (AMD EPYC), summing to 5.9 min.", "r²SCAN relaxation in a fixed cell, 4 runs (cell with vacuum): from 56 s (40 atoms, 45 k-points, 4 steps) to 2.6 min (40 atoms, 45 k-points, 5 steps) on 16 vCPUs, summing to 6.2 min.", "r²SCAN single point, 7 runs: from 27 s (10 atoms, 1,170 k-points) to 2.5 min (40 atoms, 91 k-points, cell with vacuum) on 16 vCPUs (Intel Xeon), summing to 10 min.", "Together these used 6.0 vCPU-hours.", "These runs were for 4 cuts of its faces together."]}}